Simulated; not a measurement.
{"series": "Loss of tBu from B(tBu)Z2 as a radical, in the gas", "what_changes": "the ligand Z, which stays", "about": "These values are gathered from the members' own records, and the series may have further members that aren't given here. A pair of members is compared in the methods that have both. The methods disagree on it if two put it in opposite orders, each by more than any stated margin, and it's otherwise too close to tell if one is within that margin. Signs are counted likewise. A percentage is null where the mean size is within the margin. Agreement between methods doesn't show that they're right.", "quantities": [{"quantity": "the reaction's enthalpy at 298 K, in kJ/mol", "methods_and_checks": ["Single points, in Gaussian bases, on PBE0-D3(BJ) structures, with shared vibrational and spin–orbit terms. CCSD(T) is in a triple-zeta basis, with MP2's correction to quadruple zeta. A member may never have been made. The check that follows covers only the members that are marked as within it. On 36 measured main-group bond enthalpies (nearly all to H, halogens or alkyls, and none of them to Ga or In), ωB97M-V is off by a mean of 10 kJ/mol (3.1%), and passes the marks that were set beforehand."], "members": [{"member": "BH2(tBu) (Z = H)", "ωB97M-V": 406.2, "PBE0-D3(BJ)": 383.6, "r²SCAN-D4": 364.7, "ωB97M(2)": 406.8, "CCSD(T)": 399.9}, {"member": "BMe2(tBu) (Z = Me)", "ωB97M-V": 394.8, "PBE0-D3(BJ)": 366.3, "r²SCAN-D4": 346.7, "ωB97M(2)": 397.4, "CCSD(T)": 393.5}, {"member": "B(tBu)3 (Z = tBu, tert-butyl)", "ωB97M-V": 318.5, "PBE0-D3(BJ)": 285.5, "r²SCAN-D4": 263.9, "ωB97M(2)": 318.8, "CCSD(T)": 317.9}, {"member": "B(tBu)Cl2 (Z = Cl)", "ωB97M-V": 410.1, "PBE0-D3(BJ)": 380.9, "r²SCAN-D4": 358.6, "ωB97M(2)": 412.7, "CCSD(T)": 405.9}], "agreement": {"margin": 4.0, "all methods": {"on_each_member's_sign": {"agree": 4, "disagree": 0}, "on_each_pair's_order": {"agree": 5, "disagree": 1}}, "PBE0-D3(BJ) against ωB97M-V": {"on_each_member's_sign": {"agree": 4, "disagree": 0}, "on_each_pair's_order": {"agree": 5, "disagree": 0, "too_close_to_tell": 1}, "mean_difference": -28.3, "mean_absolute_difference_as_percent_of_the_mean_size": 7.4, "mean_absolute_difference_in_changes_between_members_as_percent_of_their_mean_size": 11.1}, "r²SCAN-D4 against ωB97M-V": {"on_each_member's_sign": {"agree": 4, "disagree": 0}, "on_each_pair's_order": {"agree": 5, "disagree": 0, "too_close_to_tell": 1}, "mean_difference": -48.9, "mean_absolute_difference_as_percent_of_the_mean_size": 12.8, "mean_absolute_difference_in_changes_between_members_as_percent_of_their_mean_size": 14.9}, "ωB97M(2) against ωB97M-V": {"on_each_member's_sign": {"agree": 4, "disagree": 0}, "on_each_pair's_order": {"agree": 5, "disagree": 0, "too_close_to_tell": 1}, "mean_difference": 1.52, "mean_absolute_difference_as_percent_of_the_mean_size": 0.4, "mean_absolute_difference_in_changes_between_members_as_percent_of_their_mean_size": 3.1}, "CCSD(T) against ωB97M-V": {"on_each_member's_sign": {"agree": 4, "disagree": 0}, "on_each_pair's_order": {"agree": 5, "disagree": 0, "too_close_to_tell": 1}, "mean_difference": -3.1, "mean_absolute_difference_as_percent_of_the_mean_size": 0.8, "mean_absolute_difference_in_changes_between_members_as_percent_of_their_mean_size": 7.0}}}, {"quantity": "the length of the bond that breaks, in Å", "methods_and_checks": ["Relaxed in PBE0-D3(BJ), in the DFT code. On 33 measured gas-phase bond lengths, PBE0-D3(BJ) is off by a mean of 0.009 Å (0.5%), and passes the marks that were set beforehand."], "members": [{"member": "BH2(tBu) (Z = H)", "PBE0-D3(BJ)": 1.555}, {"member": "BMe2(tBu) (Z = Me)", "PBE0-D3(BJ)": 1.59}, {"member": "B(tBu)3 (Z = tBu, tert-butyl)", "PBE0-D3(BJ)": 1.625}, {"member": "B(tBu)Cl2 (Z = Cl)", "PBE0-D3(BJ)": 1.572}]}]}